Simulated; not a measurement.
{"material": "Zn0.67Mg0.33O with Ge on 4.17% of the cation sites and compensating vacancies on 4.17% of the cation sites, stress-free", "wanted": "its permittivity, stiffness and piezoelectric constants", "series": ["Zn0.67Mg0.33O with 2 X on cation sites and 2 cation vacancies, in a cell of 48 formula units, stress-free: the element X changes", "Zn0.67Mg0.33O with n Ge on cation sites and n cation vacancies, in a cell of 48 formula units, stress-free: the number n changes"], "method": "Plane-wave PAW DFT in our DFT code, at 0 K, in a neutral periodic cell of 48 formula units, Zn28Mg16Ge2O48, with a smooth cutoff centred at 570 eV (510 in HSE06). Structures were searched with the learned potential PET-MAD, and relaxed on the forces of r²SCAN+rVV10. The cations are in one fixed quasi-random arrangement. Vacancies and guest anions are on the lowest sites that a search of the stress-free phase found. The cell's a and c are relaxed, and it keeps its hexagonal shape. Values in r²SCAN, PBEsol, LDA and HSE06 are each relaxed again in that functional, on its own lattice. Gaps are between the last filled and the first empty level on four k-points that include Γ, after a search for lower electronic states. Optical permittivities and Born charges are by perturbation theory, on k-points that our DFT code refines. The ions' harmonic response, the stiffness and the Berry phases are by finite differences on a shifted 2×2×2 k-mesh, and in HSE06 on those four points.", "definitions": "Permittivities are relative and at fixed strain, stiffnesses are at fixed field, and piezoelectric constants are the proper ones. All are those of one domain, with no part from moving walls, hopping defects or a change of phase. Axis 3 is c, from a cation to the anion that it bonds along c, and the tensors are averaged about it. d33f = e33/C33 and e31f = e31 − e33·C13/C33 are a clamped film's, kt² = e33²/(e33² + ε₀·ε33·C33), and the sound speed is the longitudinal one at open circuit. The effective polar frequency is that at which one vibration with all the Born charges' strength would give the ions' part of the permittivity. The shifts are means along axis 3, for a field or a strain along it, and linearity is tested only there. Coordinations are Hoppe's effective ones.", "known_errors": ["Mean errors of r²SCAN+rVV10 against measurements at room temperature, with marks that were set beforehand: undoped wurtzites' stiffness, 5% on 15 values (mark 10%); undoped wurtzites' piezoelectric constants, 17% on 6 values (mark 20%); undoped wurtzites' static permittivity, 8% on 5 values (mark 15%); d33 in wurtzite alloys other than AlScN, 57% on 4 values (mark 30%), which misses; their gain in d33, 37% on 6 changes with doping (mark 50%); wurtzites' optical permittivity, 12% on 11 values (mark 10%) and 37% on 5 changes with doping (mark 50%), which misses.", "For ZnO and its alloys alone, the sizes were off by these amounts: static permittivity +12 to +18% (2 values); constants e +9 to +43% (3 values); constants d +71 to +122% (2 values); stiffness −19 to +14% (5 values); optical permittivity +13 to +20% (7 values).", "Most alloys' measured values are films' or resonators', and laboratories differ by up to about half, so that error may not all be the method's. Strained films, GaN's piezoelectric constants and hosts other than AlN, GaN and ZnO weren't checked against measurements.", "Against denser k-meshes, in three alloys, the semilocal permittivities, stiffnesses and e33 moved by 0.2% at most, and the shears' e by under 2%.", "In 8 polar cells VASP, along our DFT code's patterns of shifts, differed on average by 12.6% in the ions' part of ε33, 1.2% in e33 and 0.3% in C33.", "In 12 nitride alloys, the standard deviation between two or three quasi-random arrangements was 0 to 8% in e33, 1 to 12% in d33f and 0 to 5% in ε33."], "phases": {"wurtzite": {"static_permittivity_33": {"r²SCAN+rVV10": 8.8, "r²SCAN": 8.85, "PBEsol": 9.58, "LDA": 9.11, "HSE06": 8.56}, "static_permittivity_11": {"r²SCAN+rVV10": 7.45, "r²SCAN": 7.54, "PBEsol": 8.2, "LDA": 7.78, "HSE06": 7.25}, "optical_permittivity_33": {"r²SCAN+rVV10": 3.64, "r²SCAN": 3.61, "PBEsol": 4.08, "LDA": 4.0, "HSE06": 3.31}, "optical_permittivity_11": {"r²SCAN+rVV10": 3.58, "r²SCAN": 3.55, "PBEsol": 4.01, "LDA": 3.93, "HSE06": 3.26}, "e33_C_per_m2": {"r²SCAN+rVV10": 1.59, "r²SCAN": 1.48, "PBEsol": 1.49, "LDA": 1.61, "HSE06": 1.36}, "e31_C_per_m2": {"r²SCAN+rVV10": -0.56, "r²SCAN": -0.54, "PBEsol": -0.53, "LDA": -0.56, "HSE06": -0.49}, "e15_C_per_m2": {"r²SCAN+rVV10": -0.43, "r²SCAN": -0.41, "PBEsol": -0.42, "LDA": -0.45, "HSE06": -0.38}, "d33_pm_per_V": {"r²SCAN+rVV10": 20.4, "r²SCAN": 17.6, "PBEsol": 18.7, "LDA": 19.9, "HSE06": 14.8}, "d31_pm_per_V": {"r²SCAN+rVV10": -8.2, "r²SCAN": -7.2, "PBEsol": -7.7, "LDA": -8.1, "HSE06": -6.0}, "d15_pm_per_V": {"r²SCAN+rVV10": -10.7, "r²SCAN": -9.9, "PBEsol": -10.8, "LDA": -11.1, "HSE06": -8.5}, "d33f_pm_per_V": {"r²SCAN+rVV10": 10.51, "r²SCAN": 9.52, "PBEsol": 10.04, "LDA": 10.26, "HSE06": 8.5}, "e31f_C_per_m2": {"r²SCAN+rVV10": -1.51, "r²SCAN": -1.37, "PBEsol": -1.38, "LDA": -1.52, "HSE06": -1.2}, "thickness_coupling_kt2_percent": {"r²SCAN+rVV10": 17.7, "r²SCAN": 15.3, "PBEsol": 15.0, "LDA": 17.0, "HSE06": 13.3}, "C33_GPa": {"r²SCAN+rVV10": 152, "r²SCAN": 156, "PBEsol": 149, "LDA": 157, "HSE06": 160}, "C11_GPa": {"r²SCAN+rVV10": 185, "r²SCAN": 184, "PBEsol": 175, "LDA": 189, "HSE06": 187}, "C12_GPa": {"r²SCAN+rVV10": 109, "r²SCAN": 104, "PBEsol": 100, "LDA": 111, "HSE06": 100}, "C13_GPa": {"r²SCAN+rVV10": 91, "r²SCAN": 88, "PBEsol": 84, "LDA": 94, "HSE06": 83}, "C44_GPa": {"r²SCAN+rVV10": 41, "r²SCAN": 42, "PBEsol": 39, "LDA": 40, "HSE06": 45}, "sound_speed_along_c_km_per_s": {"r²SCAN+rVV10": 6.3, "r²SCAN": 6.33, "PBEsol": 6.17, "LDA": 6.3, "HSE06": 6.37}, "gap_eV": {"r²SCAN+rVV10": 1.63, "r²SCAN": 1.65, "PBEsol": 1.07, "LDA": 1.18, "HSE06": 2.8}, "lattice_constants_A": {"r²SCAN+rVV10": [3.247, 5.124], "r²SCAN": [3.255, 5.147], "PBEsol": [3.254, 5.15], "LDA": [3.214, 5.084], "HSE06": [3.263, 5.162]}, "what_explains_them_in_r²SCAN+rVV10": {"c_over_a": 1.578, "mean_u": 0.3909, "least_and_most_buckling_of_a_column_A": [0.07, 0.7], "volume_per_cation_site_A3": 23.38, "density_g_per_cm3": 4.634, "by_element": {"Zn": {"coordination": 3.9, "bond_A": 1.968, "bader_charge_e": 1.28, "born_charge_11_33_e": [2.0, 2.05], "shift_against_O_pm_per_MV_per_cm": 0.34, "shift_against_O_pm_per_percent_of_strain": 1.42}, "Mg": {"coordination": 4.0, "bond_A": 1.962, "bader_charge_e": 1.74, "born_charge_11_33_e": [1.89, 1.98], "shift_against_O_pm_per_MV_per_cm": 0.36, "shift_against_O_pm_per_percent_of_strain": 1.56}, "Ge": {"coordination": 3.9, "bond_A": 1.772, "bader_charge_e": 2.43, "born_charge_11_33_e": [3.15, 3.27], "shift_against_O_pm_per_MV_per_cm": 0.25, "shift_against_O_pm_per_percent_of_strain": 1.38}, "O": {"coordination": 3.7, "bond_A": 1.95, "bader_charge_e": -1.43, "born_charge_11_33_e": [-1.93, -1.99]}}, "largest_shear_stress_that_the_held_shape_leaves_GPa": 0.3, "vacancies'_and_guest_anions'_sites": [{"what": "cation vacancy", "bonded_sites": ["O", "O", "O", "O"], "nearest_dopant_A": 3.2, "nearest_vacancy_A": 4.5}, {"what": "cation vacancy", "bonded_sites": ["O", "O", "O", "O"], "nearest_dopant_A": 3.2, "nearest_vacancy_A": 4.5}], "effective_polar_frequency_11_33_per_cm": [422, 378], "ions'_part_of_the_permittivity_33": {"linear": 5.16, "between fields of ±1 MV/cm": 5.16}, "with_the_ions_clamped": {"e33_C_per_m2": -0.42, "C33_GPa": 286}, "ions'_part_of_e33_C_per_m2": {"linear": 2.02, "between strains of ±0.5%": 2.02}}}}, "changes": {"from": "ZnO with Mg on 33.3% of the cation sites, stress-free", "the wurtzite phase's static permittivity along c": {"r²SCAN+rVV10": 0.58, "r²SCAN": 0.53, "PBEsol": 0.56, "LDA": 0.62, "HSE06": 0.5, "methods_agree_on_the_sign": "yes"}, "the wurtzite phase's e33, in C/m²": {"r²SCAN+rVV10": 0.14, "r²SCAN": 0.09, "PBEsol": 0.11, "LDA": 0.16, "HSE06": 0.05, "methods_agree_on_the_sign": "yes"}, "the wurtzite phase's d33 with its plane clamped, in pm/V": {"r²SCAN+rVV10": 3.16, "r²SCAN": 2.48, "PBEsol": 2.78, "LDA": 3.24, "HSE06": 1.85, "methods_agree_on_the_sign": "yes"}, "the wurtzite phase's thickness coupling kt², in %": {"r²SCAN+rVV10": 4.9, "r²SCAN": 3.6, "PBEsol": 3.8, "LDA": 5.1, "HSE06": 2.4, "methods_agree_on_the_sign": "yes"}, "the wurtzite phase's C33, in GPa": {"r²SCAN+rVV10": -45, "r²SCAN": -41, "PBEsol": -41, "LDA": -49, "HSE06": -38, "methods_agree_on_the_sign": "yes"}}, "r²SCAN+rVV10_structure_of_the_wurtzite_phase": {"cell_A": [[9.74, 0.0, 0.0], [0.0, 11.246, 0.0], [0.0, 0.0, 10.247]], "fractional_positions": {"Zn": "0.9998 0.9991 0.9976; 0.1706 0.2477 0.0012; 0.0021 0.1653 0.2541; 0.9992 0.9954 0.5024; 0.1652 0.2559 0.4995; 0.0069 0.1645 0.7518; 0.1726 0.4145 0.7509; 0.1668 0.9222 0.2555; 0.9952 0.6672 0.7473; 0.1675 0.9134 0.7496; 0.3321 0.1682 0.2569; 0.5013 0.4162 0.2605; 0.5010 0.2520 0.5010; 0.3369 0.5007 0.0017; 0.4969 0.7537 0.9961; 0.5003 0.9199 0.2527; 0.5040 0.7461 0.5007; 0.5023 0.9102 0.7477; 0.8323 0.2433 0.0050; 0.6683 0.1681 0.2540; 0.6658 0.9987 0.5026; 0.8370 0.2532 0.4967; 0.6623 0.1680 0.7524; 0.6565 0.4986 0.0030; 0.8329 0.9211 0.2538; 0.6756 0.5067 0.4974; 0.8206 0.7451 0.5036; 0.8320 0.9133 0.7471", "Mg": "0.1697 0.4171 0.2527; 0.9990 0.5009 0.9860; 0.1646 0.7497 0.9934; 0.1645 0.7473 0.5032; 0.3323 0.0010 0.9985; 0.4981 0.2520 0.0031; 0.3347 0.9973 0.5040; 0.3344 0.1658 0.7492; 0.5021 0.4197 0.7455; 0.3349 0.6664 0.2529; 0.3295 0.5004 0.5015; 0.3371 0.6670 0.7502; 0.6666 0.0005 0.9969; 0.8349 0.4176 0.2637; 0.8326 0.7510 0.9853; 0.6618 0.6662 0.2198", "Ge": "0.9987 0.6694 0.2509; 0.8334 0.4154 0.7508", "O": "0.0005 0.9989 0.1919; 0.1651 0.2510 0.1931; 0.0002 0.1625 0.4468; 0.1802 0.4113 0.4360; 0.0007 0.0012 0.6949; 0.1681 0.2497 0.6949; 0.0002 0.1675 0.9439; 0.1674 0.4161 0.9492; 0.9981 0.5182 0.1911; 0.1526 0.7402 0.1923; 0.9979 0.6833 0.4188; 0.1683 0.9139 0.4449; 0.9890 0.4903 0.7304; 0.1655 0.7451 0.6943; 0.9993 0.6672 0.9437; 0.1669 0.9157 0.9447; 0.3304 0.0012 0.1914; 0.4999 0.2497 0.1952; 0.3350 0.1634 0.4482; 0.5024 0.4209 0.4533; 0.3320 0.0004 0.6953; 0.4994 0.2517 0.6955; 0.3358 0.1666 0.9415; 0.4987 0.4149 0.9374; 0.3356 0.5012 0.1941; 0.4895 0.7567 0.1941; 0.3286 0.6663 0.4416; 0.5006 0.9176 0.4433; 0.3334 0.5008 0.6942; 0.4900 0.7531 0.6862; 0.3306 0.6672 0.9434; 0.4994 0.9203 0.9424; 0.6690 0.0012 0.1896; 0.8380 0.2538 0.1946; 0.6689 0.1661 0.4465; 0.8293 0.4134 0.4480; 0.6685 0.0045 0.6959; 0.8379 0.2619 0.7030; 0.6647 0.1685 0.9451; 0.8281 0.4127 0.9296; 0.6700 0.4907 0.1959; 0.8538 0.7466 0.1891; 0.6658 0.6667 0.4206; 0.8316 0.9154 0.4425; 0.6837 0.4804 0.6957; 0.8432 0.7538 0.6872; 0.6661 0.6672 0.0050; 0.8325 0.9182 0.9424"}}, "run_times": ["one phase's search with PET-MAD, and its r²SCAN+rVV10 relaxations in our DFT code, 2 runs (94 atoms): 564 to 950 s each on 8 vCPUs (AMD EPYC).", "r²SCAN+rVV10 relaxations and responses to fields and strains, for 1 phase, in our DFT code (94 atoms): 4,926 s on 16 vCPUs (Intel Xeon).", "the phases relaxed again in r²SCAN, in our DFT code, with steps from PET-MAD (94 atoms): 65 s on 8 vCPUs (Intel Xeon).", "r²SCAN relaxations and responses to fields and strains, for 1 phase, in our DFT code (94 atoms): 3,146 s on 16 vCPUs (AMD EPYC).", "the phases relaxed again in PBEsol, in our DFT code, with steps from PET-MAD (94 atoms): 43 s on 8 vCPUs (Intel Xeon).", "PBEsol relaxations and responses to fields and strains, for 1 phase, in our DFT code (94 atoms): 1,873 s on 16 vCPUs (AMD EPYC).", "the phases relaxed again in LDA, in our DFT code, with steps from PET-MAD (94 atoms): 44 s on 8 vCPUs (AMD EPYC).", "LDA relaxations and responses to fields and strains, for 1 phase, in our DFT code (94 atoms): 1,756 s on 16 vCPUs (AMD EPYC).", "HSE06 relaxations and responses to fields and strains, for 1 phase, in our DFT code (94 atoms): 235 s on one H100."]}